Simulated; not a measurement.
{"material": "amorphous Hf₀.₇Ti₀.₃O₁.₄₅N₀.₃₆ on monolayer WSe₂", "family": "amorphous insulators on monolayer channels", "design": {"channel": "WSe2", "host": "Hf", "guest": "Ti", "share": 0.3, "nitrogen": 0.2}, "what": "one cell of amorphous Hf₀.₇Ti₀.₃O₁.₄₅N₀.₃₆", "formula": "Hf26Ti11N14O53", "method": "Quenched from the melt with the learned potential PET-MAD, which also gave the vibrations, and relaxed with its cell in r²SCAN (our DFT code). The gap with vibrations is from one snapshot, so its difference from the gap at rest is noisy. A gap is at Γ. It passes over one filled level for every 20 anions, and up to as many empty ones that are spread over fewer than ten atoms. The optical permittivity is from r²SCAN in VASP.", "check_against_measurements": {"summary": "This method failed its check, against 20 barriers for holes by photoemission on MoS₂ and WS₂ of one or more layers. A change of insulator was 1.31 eV off (root mean square), where 0.5 was allowed and predicting no change gives 1.28. The values were 1.0 eV off, and the worst, one each of TiO₂ and ZnO, 2.5 eV. Three changes of channel on silica were 0.95 eV off, against 0.57. Six conduction edges by internal photoemission were from 0.4 eV too low to 1.4 eV too high. These figures are from before hydrogen was tethered to the anions in the melt. The channel's gap, which the barrier for electrons subtracts, is unchecked, as are the density, the permittivity and the bonds.", "properties": {}}, "caveats": ["By our own rule, a cell is partly crystallised if its cations' strongest Bragg peak is over half a perfect crystal's. Glassy ones have 0.15 to 0.4 of it, and some lie between.", "The hybrid's gaps of these glasses can miss those of real films by about 2 eV either way. Silica's is 9.9 eV against a measured 8.9 (Afanas'ev and Stesmans, 2000)."], "quench_ps": 14.1, "partly_crystallised": false, "density_g_cm3": 7.911, "optical_permittivity_zz": 5.083, "gap_ev": {"r2scan": 2.97, "hse06": 3.905, "dielectric_dependent_pbe0": 4.214, "dielectric_dependent_pbe0_with_vibrations": 3.595}, "cations": {"Hf": {"anions_around": 6.423, "median_bond_angstrom": 2.129}, "Ti": {"anions_around": 5.727, "median_bond_angstrom": 1.974}}, "largest_force_left_ev_angstrom": 0.041, "structure_from_learned_potential": {"lattice_angstrom": [[10.959, 0.0, 0.0], [0.0, 10.959, 0.0], [0.0, 0.0, 10.959]], "sites_fractional": [["N", 0.9564, 0.9051, 0.1639], ["O", 0.2424, 0.3207, 0.7558], ["Hf", 0.6265, 0.0046, 0.1002], ["O", 0.0886, 0.4826, 0.8663], ["Hf", 0.3853, 0.5338, 0.1995], ["Ti", 0.7511, 0.0147, 0.621], ["O", 0.3336, 0.8576, 0.8255], ["O", 0.1781, 0.3062, 0.9945], ["Ti", 0.9756, 0.1942, 0.4726], ["O", 0.8723, 0.4872, 0.9452], ["O", 0.7294, 0.1701, 0.6525], ["O", 0.5046, 0.2242, 0.2925], ["Hf", 0.3967, 0.2094, 0.128], ["O", 0.0602, 0.7704, 0.7627], ["O", 0.2576, 0.8324, 0.061], ["Hf", 0.1487, 0.6105, 0.4412], ["Hf", 0.2725, 0.3511, 0.4301], ["N", 0.1477, 0.2037, 0.5017], ["Ti", 0.8647, 0.7716, 0.1182], ["O", 0.693, 0.8272, 0.1649], ["Hf", 0.9472, 0.6359, 0.8548], ["O", 0.6359, 0.0031, 0.4887], ["Hf", 0.1947, 0.1553, 0.8812], ["Hf", 0.9029, 0.0822, 0.8916], ["O", 0.4635, 0.0068, 0.2035], ["Ti", 0.299, 0.848, 0.5013], ["O", 0.1581, 0.4521, 0.5474], ["O", 0.487, 0.5738, 0.3581], ["Ti", 0.2248, 0.7596, 0.734], ["O", 0.3923, 0.3863, 0.0822], ["O", 0.9727, 0.556, 0.4066], ["Ti", 0.7377, 0.3259, 0.5828], ["O", 0.2784, 0.6399, 0.8341], ["Hf", 0.0641, 0.3877, 0.6918], ["O", 0.4343, 0.7374, 0.1661], ["O", 0.9617, 0.5434, 0.6826], ["Hf", 0.2706, 0.4561, 0.9243], ["Hf", 0.3902, 0.7395, 0.9649], ["O", 0.8808, 0.969, 0.7516], ["O", 0.3398, 0.1158, 0.9823], ["O", 0.4272, 0.9065, 0.6069], ["Hf", 0.9089, 0.0777, 0.2038], ["Hf", 0.9948, 0.8921, 0.6197], ["N", 0.7307, 0.0801, 0.2392], ["Hf", 0.5714, 0.522, 0.5128], ["O", 0.4874, 0.832, 0.3875], ["N", 0.0779, 0.0132, 0.9323], ["Hf", 0.9922, 0.3529, 0.9917], ["N", 0.5514, 0.6494, 0.6448], ["O", 0.0129, 0.743, 0.0072], ["N", 0.2678, 0.2386, 0.2695], ["N", 0.408, 0.1788, 0.5383], ["Ti", 0.0956, 0.895, 0.051], ["Hf", 0.9056, 0.4582, 0.2697], ["O", 0.5274, 0.9105, 0.9498], ["O", 0.803, 0.6958, 0.7483], ["N", 0.307, 0.0032, 0.403], ["O", 0.6846, 0.6894, 0.4358], ["O", 0.0212, 0.086, 0.3402], ["Hf", 0.431, 0.305, 0.6831], ["O", 0.923, 0.3104, 0.591], ["O", 0.7668, 0.9661, 0.9715], ["O", 0.94, 0.1866, 0.0629], ["Hf", 0.6847, 0.8143, 0.8644], ["Hf", 0.8535, 0.6496, 0.558], ["N", 0.6063, 0.396, 0.6739], ["O", 0.6305, 0.4282, 0.9226], ["O", 0.7975, 0.7052, 0.9722], ["O", 0.5168, 0.1785, 0.8031], ["O", 0.1871, 0.9976, 0.1847], ["Hf", 0.5945, 0.8179, 0.5547], ["N", 0.5883, 0.193, 0.0643], ["Hf", 0.5935, 0.7129, 0.2754], ["Hf", 0.4594, 0.9927, 0.7873], ["O", 0.8011, 0.8394, 0.5634], ["Hf", 0.4895, 0.0739, 0.4024], ["N", 0.6294, 0.9246, 0.7217], ["Hf", 0.7094, 0.5443, 0.0367], ["O", 0.2333, 0.7677, 0.355], ["O", 0.833, 0.6245, 0.1959], ["O", 0.2601, 0.6918, 0.5809], ["Ti", 0.1893, 0.104, 0.3161], ["O", 0.2972, 0.089, 0.7402], ["O", 0.5797, 0.5644, 0.1591], ["Ti", 0.5583, 0.5416, 0.785], ["O", 0.7829, 0.2239, 0.8886], ["O", 0.7614, 0.4926, 0.5192], ["O", 0.9199, 0.0526, 0.5426], ["N", 0.5672, 0.6671, 0.9099], ["O", 0.2996, 0.5918, 0.0469], ["O", 0.4098, 0.4196, 0.534], ["N", 0.2477, 0.5024, 0.3233], ["Hf", 0.326, 0.8767, 0.2324], ["O", 0.665, 0.2974, 0.438], ["O", 0.0119, 0.742, 0.519], ["Hf", 0.6817, 0.2563, 0.2541], ["O", 0.0263, 0.4339, 0.1481], ["O", 0.0179, 0.2373, 0.8238], ["N", 0.1814, 0.9215, 0.6007], ["Ti", 0.6285, 0.2589, 0.9117], ["O", 0.4187, 0.4511, 0.8145], ["O", 0.8891, 0.2792, 0.3351], ["Ti", 0.2628, 0.0909, 0.5705], ["O", 0.7586, 0.3978, 0.1617]]}, "structure_after_r2scan": {"lattice_angstrom": [[10.955, 0.129, 0.167], [0.129, 10.837, 0.271], [0.167, 0.271, 10.992]], "sites_fractional": [["N", 0.9522, 0.8967, 0.173], ["O", 0.2368, 0.3263, 0.7614], ["Hf", 0.6313, 0.0222, 0.0984], ["O", 0.1011, 0.4929, 0.8806], ["Hf", 0.3803, 0.5412, 0.2052], ["Ti", 0.7539, 0.9995, 0.59], ["O", 0.3327, 0.854, 0.8381], ["O", 0.1856, 0.3006, 0.0063], ["Ti", 0.9507, 0.187, 0.4845], ["O", 0.8799, 0.4888, 0.9555], ["O", 0.7722, 0.166, 0.5481], ["O", 0.5173, 0.2346, 0.2801], ["Hf", 0.3995, 0.212, 0.1205], ["O", 0.0977, 0.7514, 0.7801], ["O", 0.2584, 0.8413, 0.0619], ["Hf", 0.1469, 0.6087, 0.4441], ["Hf", 0.2691, 0.3409, 0.4365], ["N", 0.1387, 0.1858, 0.4975], ["Ti", 0.8526, 0.7809, 0.1183], ["O", 0.6835, 0.8348, 0.1611], ["Hf", 0.962, 0.6403, 0.8649], ["O", 0.6129, 0.0042, 0.4805], ["Hf", 0.1956, 0.1539, 0.8867], ["Hf", 0.8917, 0.1057, 0.8747], ["O", 0.4618, 0.0149, 0.2005], ["Ti", 0.3152, 0.8298, 0.4863], ["O", 0.1491, 0.4441, 0.5457], ["O", 0.4859, 0.5652, 0.3592], ["Ti", 0.2514, 0.7685, 0.7211], ["O", 0.387, 0.3951, 0.0955], ["O", 0.963, 0.571, 0.4117], ["Ti", 0.7388, 0.3232, 0.6193], ["O", 0.3577, 0.6141, 0.8249], ["Hf", 0.0625, 0.3919, 0.7029], ["O", 0.4354, 0.7408, 0.1681], ["O", 0.961, 0.5462, 0.6971], ["Hf", 0.2837, 0.4546, 0.9354], ["Hf", 0.403, 0.7393, 0.9703], ["O", 0.872, 0.992, 0.7398], ["O", 0.3349, 0.1114, 0.9879], ["O", 0.4201, 0.8767, 0.6184], ["Hf", 0.9107, 0.077, 0.1878], ["Hf", 0.0004, 0.8755, 0.6468], ["N", 0.7352, 0.0957, 0.2317], ["Hf", 0.5677, 0.5032, 0.5161], ["O", 0.4794, 0.815, 0.3944], ["N", 0.0651, 0.0169, 0.9324], ["Hf", 0.0045, 0.3596, 0.0073], ["N", 0.5613, 0.6404, 0.6507], ["O", 0.0124, 0.7467, 0.0131], ["N", 0.2795, 0.2251, 0.2773], ["N", 0.3904, 0.1785, 0.5295], ["Ti", 0.0923, 0.8923, 0.0518], ["Hf", 0.8988, 0.4739, 0.2774], ["O", 0.5358, 0.9147, 0.942], ["O", 0.8548, 0.7454, 0.7436], ["N", 0.2988, 0.994, 0.4047], ["O", 0.6834, 0.6663, 0.4355], ["O", 0.0035, 0.1423, 0.3165], ["Hf", 0.4116, 0.2891, 0.6856], ["O", 0.9388, 0.2992, 0.6114], ["O", 0.7737, 0.9761, 0.9719], ["O", 0.9103, 0.2002, 0.0448], ["Hf", 0.6953, 0.8296, 0.8644], ["Hf", 0.8553, 0.6482, 0.5608], ["N", 0.5873, 0.3773, 0.685], ["O", 0.6471, 0.4398, 0.9048], ["O", 0.8022, 0.7069, 0.9692], ["O", 0.5195, 0.1572, 0.7777], ["O", 0.1701, 0.999, 0.1929], ["Hf", 0.5904, 0.8059, 0.5511], ["N", 0.578, 0.1932, 0.0245], ["Hf", 0.6003, 0.6978, 0.2718], ["Hf", 0.4619, 0.9841, 0.7787], ["O", 0.7843, 0.8351, 0.54], ["Hf", 0.4727, 0.0852, 0.3914], ["N", 0.6338, 0.9203, 0.7082], ["Hf", 0.7066, 0.5454, 0.0262], ["O", 0.2356, 0.7638, 0.3499], ["O", 0.8092, 0.6343, 0.2056], ["O", 0.2672, 0.6783, 0.5735], ["Ti", 0.1749, 0.1072, 0.3219], ["O", 0.2947, 0.0934, 0.7389], ["O", 0.5759, 0.5622, 0.1533], ["Ti", 0.5311, 0.5496, 0.796], ["O", 0.7616, 0.2302, 0.8015], ["O", 0.7675, 0.486, 0.5735], ["O", 0.9428, 0.0154, 0.5245], ["N", 0.58, 0.6727, 0.909], ["O", 0.2953, 0.6008, 0.0468], ["O", 0.3971, 0.4181, 0.5439], ["N", 0.2432, 0.4982, 0.3274], ["Hf", 0.3214, 0.8849, 0.2244], ["O", 0.6445, 0.3448, 0.4519], ["O", 0.0164, 0.7412, 0.5344], ["Hf", 0.6955, 0.2739, 0.29], ["O", 0.0263, 0.4313, 0.1655], ["O", 0.0191, 0.2507, 0.8383], ["N", 0.189, 0.9042, 0.6153], ["Ti", 0.6076, 0.2743, 0.8737], ["O", 0.4349, 0.3821, 0.8557], ["O", 0.8671, 0.3126, 0.3702], ["Ti", 0.2517, 0.0748, 0.569], ["O", 0.7576, 0.4031, 0.173]]}, "run_times": ["r²SCAN and HSE06 on the channel in our DFT code, 2 runs (3 to 12 atoms): 24 to 45 s each on 16 vCPUs (AMD EPYC, Intel Xeon).", "melt, quench and vibrations of the glass with PET-MAD, 6 runs (104 atoms): 2,166 to 2,610 s each on 4 vCPUs (AMD EPYC).", "r²SCAN relaxation of the glass in our DFT code, 6 runs (104 atoms): 320 to 1,186 s each on 16 vCPUs (AMD EPYC, Intel Xeon).", "levels of the glass in our DFT code, once with HSE06 and twice with dielectric-dependent PBE0, 6 runs (104 atoms): 427 to 773 s each on 16 vCPUs (AMD EPYC, Intel Xeon).", "melt and quench of the film with PET-MAD, 16 runs (133 atoms): 2,144 to 3,457 s each on 4 vCPUs (AMD EPYC).", "relaxation of the sheet on the film with PET-MAD and D3, 16 runs (169 atoms): 366 to 717 s each on 4 vCPUs (AMD EPYC).", "r²SCAN+rVV10 relaxation of the stack in our DFT code, 16 runs (169 atoms): 132 to 255 s each on 16 vCPUs (AMD EPYC, Intel Xeon)."]}